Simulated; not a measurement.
{"formula": "CoNiSi4", "space_group": "P4/mmm", "property": "dilute substitutional solute", "of": {"solute": "S"}, "method": {"name": "r²SCAN supercell, relaxed in a fixed cell and corrected for its strain", "program": "dft", "known_error": "In pure non-magnetic metals, plain r²SCAN missed 22 measured heats of solution by 0.13 eV on average and up to 0.5, 32 changes of volume by 0.6 Å³ and up to 3.8, with transition metals' the worst, and 18 bindings with a vacancy by 0.07 eV and up to 0.2, and all three heats at saturation were 0.3 to 0.7 eV too high; no compound was checked."}, "notes": ["One atom of S took the place of one of Si or Ni or Co in a supercell of 60 atoms that repeats every 10.0 Å, and the atoms were relaxed in the fixed cell. Each of three unlike sites was calculated.", "No site between the atoms was calculated. Each relaxation kept its starting symmetry, so a lower form with less would have been missed. Zero-point motion and the entropy of vibrations are left out."], "structure": {"cell": {"a": 3.773, "c": 5.33}, "sites": [["Co", "1a", 0, 0, 0], ["Ni", "1d", 0.5, 0.5, 0.5], ["Si", "4i", 0, 0.5, 0.2458]], "relaxed_in": "r²SCAN", "starting_structure": "an ordered model of a disordered alloy, made by putting other elements into a structure from the Materials Project or the Crystallography Open Database and relaxing it with the learned potential PET-OMat"}, "values": {"replaces": "Si", "heat_of_solution_from_its_element_eV": 1.14, "chemical_potential_of_the_replaced_atom_for_that_heat_from_its_element_eV": -0.32, "heat_of_solution_at_saturation_eV": 2.12, "change_of_volume_Å3_per_solute_atom": 2.9}, "ground_state": {"method": "r²SCAN", "program": "dft", "energy_above_hull_meV_per_atom": 0, "magnetic_order": "none"}, "notes_on_the_results": {"notes": ["Its heat of solution on Si is 1.14 eV, counted from orthorhombic S₈ (space group Fddd). That is for the growth of the host that favours the solute most, with a chemical potential, counted from the element at 0 K, of −0.32 eV for Si, in equilibrium with solid CoSi from the Materials Project and solid Ni₂Si from the Materials Project. It would be 2.91 eV on Ni and 3.69 eV on Co, in the growth that favours each. So those differences aren't site preferences. In a growth in which the host is poorest in Si, the S prefers the site of Si to that of Ni by 2.43 eV. In a growth in which the host is poorest in Ni, the S prefers the site of Si to that of Ni by 1.46 eV. In a growth in which the host is poorest in Co, the S prefers the site of Si to that of Ni by 1.70 eV. At saturation the heat on Si is 2.12 eV, with chemical potentials, counted from the elements at 0 K, of −0.98 eV for S and −0.32 eV for Si, in equilibrium with solid SiS₂ from the Materials Project, solid CoSi from the Materials Project and solid Ni₂Si from the Materials Project. The higher that is, the less dissolves.", "Relaxing moves the nearest atoms: 2 Co by 0.07 Å inwards on average; 2 Ni by 0.04 Å inwards on average; 6 Si by 0.09 Å outwards on average. By the cell's stress and the host's bulk modulus, each atom of S would swell the crystal by 2.9 Å³, or 23% of a mean atom's volume. No moment was put on the solute.", "With the S on Ni, a check fails. The electrons or holes that it frees crowd the bands of so small a supercell, which can make its energy far too high. With the S on Co, a check fails. The electrons or holes that it frees crowd the bands of so small a supercell, which can make its energy far too high. That bears on no value, but does on any figure above for that site or pair."]}, "run_times": {"this_property": ["Choice of a supercell: 3 s on 16 vCPUs (AMD EPYC).", "r²SCAN single point, 3 runs (6 atoms, 1,920 k-points): 9 to 15 s each on 4 vCPUs (AMD EPYC), summing to 38 s.", "r²SCAN single point, 6 runs (60 atoms): from 25 s (3×3×3 k-mesh, spin-polarised) to 2.9 min (192 k-points) on 16 vCPUs (AMD EPYC), summing to 6.7 min.", "r²SCAN relaxation in a fixed cell, 6 runs (60 atoms, 3×3×3 k-mesh): from 14 s to 48 s (both of those: 4 steps) on 16 vCPUs (AMD EPYC), summing to 2.9 min.", "Together these used 2.6 vCPU-hours.", "Its runs, timed or not, include those on the perfect crystal, but not any shared ones behind its elements' energies and its competing phases."]}}